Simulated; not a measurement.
{"formula": "CsYCdCl6", "space_group": "P312", "property": "orbital make-up of the electronic states", "method": {"name": "r²SCAN+rVV10, with Löwdin's projections of the states", "program": "our DFT code", "known_error": "In our tests on 61 crystals, our DFT code and VASP agreed within 0.05 eV on a centre and 1 point on a share nine times in ten, but another choice of orbitals often changes a share by 10 to 60% of itself, and typically moves a centre by 0.1 eV, or by 0.3 for an early metal's d and 0.7 for a metal's p."}, "notes": ["Our DFT code projects the states on free atoms' orbitals, made orthogonal by Löwdin's method, and our own script averages over energy, so counts and shares are approximate.", "A shell's centre is the mean energy of the middle 80% of its filled states, over all its element's atoms, and its marks are the means around their 10% and 90% points. Its count includes its share of the bonds, so a formally empty shell has one too.", "In our tests against measurement (in arXiv:1505.05245 and arXiv:2007.11150), r²SCAN put the d states of Zn and Cd 1.6 to 3.2 eV too high.", "Energies are from the valence-band top, and states are counted down to −17 eV. A shell may have gaps between its marks, so its centre is a mean and needn't be a level. Weight in a distant band can pull a mark far out, and the centre too.", "The shares of the highest filled and the lowest empty state are means over any states that are degenerate with them. Those within 0.3 eV can differ, since a flatter band nearby can outweigh that state.", "The empty d shell of Cs isn't projected on, so the other atoms' shares take in part of that weight.", "The d shell of Y is wide enough to take in part of the neighbours' states, so its weight in the filled states can be too high.", "These states are calculated without spin–orbit coupling, which would split Cs 5p.", "The remaining notes are on the crystal's structure and ground state.", "The gap of a halide in r²SCAN+rVV10 is typically 25 to 35% too narrow, by our tests."], "caution": "Some of these results are doubtful; see the notes after them.", "values": {"filled_shells": {"Cs 5p": {"electrons_per_atom": 6.0, "centre_eV": -5.61, "lower_mark_eV": -5.6, "upper_mark_eV": -5.4}, "Y 4d": {"electrons_per_atom": 1.6, "centre_eV": null, "lower_mark_eV": null, "upper_mark_eV": -0.8}, "Cd 4d": {"electrons_per_atom": 10.0, "centre_eV": -6.16, "lower_mark_eV": -6.3, "upper_mark_eV": -5.7}, "Cl 3p": {"electrons_per_atom": 5.6, "centre_eV": -1.05, "lower_mark_eV": -2.3, "upper_mark_eV": -0.2}}, "shares_within_0.3_eV_of_the_valence_band_top_percent": {"Cl 3p": 94, "Cd 4d": 4, "the rest": 1}, "shares_within_0.3_eV_of_the_conduction_band_bottom_percent": {"Y 4d": 33, "Cl 3p": 10, "the rest": 58}, "shares_of_the_highest_filled_state_percent": {"Cl 3p": 94, "Cd 4d": 5, "the rest": 1}, "shares_of_the_lowest_empty_state_percent": {"Y 4d": 24, "Cl 3p": 8, "the rest": 68}}, "structure": {"cell": {"a": 6.851, "c": 7.595}, "sites": [["Cs", "1a", 0, 0, 0], ["Y", "1d", "1/3", "2/3", 0.5], ["Cd", "1f", "2/3", "1/3", 0.5], ["Cl", "6l", -0.001, 0.3749, 0.2994]], "relaxed_in": "r²SCAN+rVV10", "starting_structure": "a calculated one from the Alexandria database"}, "ground_state": {"method": "r²SCAN+rVV10", "program": "our DFT code", "energy_above_hull_meV_per_atom": 42, "magnetic_order": "none"}, "notes_on_the_results": {"notes": ["Part of Y 4d lies far down, among the s bands, which pull its lower mark down to −13.3 eV, and can pull its centre too, which comes out at −3.23 eV, so neither is given as a value.", "The highest energy at which Cs 5p holds most of the states is −5.55 eV, and the next band begins 2.35 eV above that.", "The rest of the states lies in shells that aren't named, such as most elements' outer s, or in no orbital, as between the atoms. At the conduction-band bottom it is so large that the named shells are a poor description. Most metals' empty p shells aren't projected on, so their neighbours' counts and shares take in part of that weight."]}, "run_times": {"this_property": ["Our DFT code, r²SCAN+rVV10 single point with density of states (9 atoms, 100 k-points, 800-point k-mesh for the density of states): 18 s on 16 vCPUs (AMD EPYC)."]}}